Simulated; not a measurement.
{"formula": "Li4MnAlO6", "space_group": "C2", "property": "Bader charges", "method": {"name": "r²SCAN+U (U = 1.7 eV on Mn), with Bader's analysis of the density", "program": "our DFT code", "known_error": "In our tests on over 100 crystals, our DFT code's and VASP's mean charges of an element differed by 0.01 e in the median, and by about 0.3 e at most, in perchlorates, where our DFT code's match a calculation with all the electrons."}, "notes": ["Sites are numbered by element in the order of the structure's list, and are given only where an element's atoms differ by 0.05 e or more.", "A Bader charge is not an oxidation state: in a salt it's usually smaller, and in an alloy it also counts how the atoms share the space.", "Our own script averages the atoms' charges, and gives any maximum of the density on a bond between two like atoms of a non-metal or metalloid to those atoms.", "Electrons between the atoms, as in an electride, count as an atom's unless the density has a maximum there.", "The remaining notes are on the crystal's structure and ground state.", "r²SCAN+U can choose the wrong magnetic order, or give one to a crystal that really has none."], "caution": "The crystal's structure or ground state is in some doubt; see the notes after the results.", "values": {"mean_charges_e": {"Li": 0.9, "Mn": 2.0, "Al": 2.58, "O": -1.36}, "charges_of_unlike_sites_e": {"O1": -1.4, "O2": -1.35, "O3": -1.32}, "mean_basin_volumes_Å3": {"Li": 2.8, "Mn": 6.4, "Al": 3.1, "O": 12.8}}, "structure": {"cell": {"a": 4.881, "b": 8.502, "c": 4.986, "beta": 109.58}, "sites": [["Li", "2a", 0, 0, 0], ["Li", "2a", 0, 0.3149, 0], ["Li", "2a", 0, 0.6607, 0], ["Li", "2b", 0, 0.1554, 0.5], ["Mn", "2b", 0, 0.8251, 0.5], ["Al", "2b", 0, 0.4929, 0.5], ["O", "4c", 0.2182, 0.6575, 0.7275], ["O", "4c", 0.2462, 0.4777, 0.2761], ["O", "4c", 0.2461, 0.8358, 0.2781]], "relaxed_in": "r²SCAN+U (U = 1.7 eV on Mn)", "starting_structure": "a calculated one from the Open Quantum Materials Database"}, "ground_state": {"method": "r²SCAN+U", "program": "our DFT code", "energy_above_hull_meV_per_atom": 60, "magnetic_order": "ferromagnetic"}, "notes_on_the_results": {"notes": ["The remaining notes are on the crystal's structure and ground state.", "The ground state's Fermi level lies about 0.4 eV below a gap of about 2.7 eV, with 1 hole between them for every 12 atoms.", "The crystal comes out as a metal with its U, which suits insulators: a U favours moments, and an order of charges or orbitals that would open a gap can be missed."]}, "run_times": {"this_property": ["Our DFT code, r²SCAN+U single point with Bader charges (12 atoms, 960 k-points, spin-polarised): 80 s on 16 vCPUs (Intel Xeon)."]}}